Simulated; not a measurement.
{"reaction": "YCp2(OiPr) → YCp2 + OiPr", "what": "Loss of OiPr from bis(cyclopentadienyl)(isopropoxo)yttrium as a radical, in the gas", "ligands": {"Cp": "cyclopentadienyl", "OiPr": "isopropoxo"}, "about": "Each species is calculated as one uncharged molecule in vacuum, in its lowest form found, whatever its form in a real solid, liquid or vapour. Molecules are chosen to fill series, and some have never been made.", "series": ["Loss of OiPr from MCp2(OiPr) as a radical, in the gas", "Loss of X from YCp2X as a radical, in the gas", "Loss of OiPr from Y(OiPr)Z2 as a radical, in the gas"], "method": {"program": "The DFT code, in Gaussian basis sets, with all electrons and scalar relativity (X2C).", "structures": "Shapes, conformers and spins were searched with the learned potential OrbMol-v2. The lowest few of each spin were then relaxed in PBE0-D3(BJ), which also gave the harmonic vibrations. That used x2c-TZVPPall on C and H, and the energies' basis on other atoms.", "energies": "Single points on those structures, each with a search for lower electronic states, in x2c-TZVPPall (quadruple zeta from K on) with added diffuse functions, and with no counterpoise correction. Open shells are unrestricted, and so is a singlet where that lowers it. Each species has the spin that is lowest in ωB97M-V, which is the main method. ωB97M(2) is a double hybrid. Its second-order term can fail badly for a partly filled d shell, above all in the first row.", "CCSD(T)": "On restricted Hartree–Fock orbitals, in x2c-TZVPPall, plus MP2's change on going to x2c-QZVPPall with added diffuse functions. Hf to Hg instead have cc-pwCVTZ-PP and cc-pwCVQZ-PP, with core potentials. The valence is correlated, with any shells just under it, and the rest is frozen. It isn't extrapolated to a complete basis.", "thermal_terms": "An ideal gas at 1 bar, of rigid rotors with PBE0-D3(BJ)'s unscaled harmonic vibrations. The entropy of modes under about 100 cm⁻¹ is damped by Grimme's formula. Only one conformer counts, so entropies and free energies of floppy molecules are rough. All the methods share these terms, and the spin–orbit shift.", "charges_and_bond_orders": "Intrinsic charges and spin populations come from the DFT code's own form of intrinsic atomic orbitals, and bond orders are Wiberg–Mayer indices in similar orbitals.", "spin_orbit_coupling": "Its shift is that of self-consistent two-component PBE0, in a triple-zeta basis with spin–orbit core potentials on heavy atoms. A light degenerate radical has its first-order lowering instead, and a free F, Cl or Br atom has its hydride's shift plus that lowering (an atom's from the DFT code's built-in PBE atom)."}, "check_against_measurements": "This reaction counts as unchecked, as the check had too few cases like it. On 30 measured transition metals' bond enthalpies (nearly all to F, Cl or methyl, and none of them to Zr or Hf), ωB97M-V is off by a mean of 18 kJ/mol (4.8%), and passes the marks that were set beforehand.", "check_of_the_search": "Of 139 random reactions that were searched again, with 2.5 times the effort and other random starts, 0 of 263 species and 2 of 32 saddles came out over 4 kJ/mol lower. The largest fall in a barrier was 41 kJ/mol (13%). The reaction enthalpies moved by a mean of 0.1 kJ/mol (0.04%). That leaves out 1 whose repeat hadn't ended.", "doubts": ["Some of these results are doubtful; see the notes after them."], "products_less_reactants": {"enthalpy_at_298_K_kJ_per_mol": {"ωB97M-V": 491.5, "PBE0-D3(BJ)": 466.8, "r²SCAN-D4": 466.8, "ωB97M(2)": 485.7, "CCSD(T)": 495.9}, "agreement": "The 5 values agree on its sign. They span 29 kJ/mol, or 6% of ωB97M-V's.", "its_parts_kJ_per_mol": {"ωB97M-V electronic energy": 500.2, "spin–orbit shift": 0.0, "PBE0-D3(BJ) zero-point energy": -7.9, "heating to 298 K": -0.8}, "PBE0-D3(BJ)_entropy_at_298_K_J_per_mol_K": 176, "ωB97M-V_Gibbs_energy_at_1_bar_kJ_per_mol": {"298 K": 439, "500 K": 401, "700 K": 362}, "D3(BJ)_dispersion's_part_of_PBE0's_value_kJ_per_mol": 15.7}, "the_broken_bond_in_PBE0-D3(BJ)": {"ligand": "OiPr", "distances_Å": {"Y–O": 2.014}, "bond_order": 0.96, "relaxed_force_constant_N_per_m": 290, "ligand's_intrinsic_charge_e": -0.41, "ligand's_Bader_charge_e": -0.73, "electronic_energy_to_part_the_unrelaxed_fragments_kJ_per_mol": 483, "their_relaxation_afterwards_kJ_per_mol": {"the rest": -3, "the ligand": -5}}, "ceilings_on_the_rate": {"method": "A rough ceiling, as no path was searched: the equilibrium constant, times the rate at which the two products would rejoin if every collision of hard spheres 5 Å across did so, and at most kT/h. A barrier to rejoining, a change of spin or the need to line up makes the real rate lower, perhaps by powers of ten. It's the forward rate alone, in the high-pressure limit, so a small molecule at a reactor's pressure can be far slower, and a surface far faster. The rates aren't checked against measurements, and an error of 10 kJ/mol changes one 8-fold at 300 °C. The methods share their entropies, whose error can be tenfold too, and isn't in the spread.", "200 °C": {"log10_of_the_rate_per_s": {"ωB97M-V": -35.0, "PBE0-D3(BJ)": -32.3, "r²SCAN-D4": -32.3, "ωB97M(2)": -34.4, "CCSD(T)": -35.5}, "spread_across_methods_in_powers_of_ten": 3.2, "in_ωB97M-V": {"set_by": "the products' parting", "ΔH_kJ_per_mol": 490, "log10_of_the_prefactor_of_exp(−ΔH/RT)_per_s": 19.0}}, "300 °C": {"log10_of_the_rate_per_s": {"ωB97M-V": -25.5, "PBE0-D3(BJ)": -23.3, "r²SCAN-D4": -23.3, "ωB97M(2)": -25.0, "CCSD(T)": -25.9}, "spread_across_methods_in_powers_of_ten": 2.6, "in_ωB97M-V": {"set_by": "the products' parting", "ΔH_kJ_per_mol": 488, "log10_of_the_prefactor_of_exp(−ΔH/RT)_per_s": 19.0}}, "400 °C": {"log10_of_the_rate_per_s": {"ωB97M-V": -18.8, "PBE0-D3(BJ)": -16.9, "r²SCAN-D4": -16.9, "ωB97M(2)": -18.4, "CCSD(T)": -19.2}, "spread_across_methods_in_powers_of_ten": 2.3, "in_ωB97M-V": {"set_by": "the products' parting", "ΔH_kJ_per_mol": 487, "log10_of_the_prefactor_of_exp(−ΔH/RT)_per_s": 19.0}}}, "species": [{"species": "YCp2(OiPr)", "name": "bis(cyclopentadienyl)(isopropoxo)yttrium", "formula": "C13H17OY", "spin": "singlet", "starts_relaxed": {"by the learned potential": 32, "by DFT, until clearly higher": 2}, "in_PBE0-D3(BJ)": {"bonds_to_the_centre": [{"ligand": "Cp", "count": 2, "binds": "by 5 of its 5 possible donor atoms", "distances_Å": {"Y–C": [2.635, 2.641, 2.641, 2.644, 2.659]}, "sum_of_those_bonds'_orders": 0.97, "ligand's_intrinsic_charge_e": -0.45}, {"ligand": "OiPr", "count": 1, "distances_Å": {"Y–O": 2.014}, "bond_order": 0.96, "relaxed_force_constant_N_per_m": 290, "ligand's_intrinsic_charge_e": -0.41}], "angles_degrees": {"Cp–Y–Cp": [131], "Cp–Y–O": [114, 115]}, "centre's_charge_e": {"intrinsic": 1.3, "Bader": 2.04}, "dipole_moment_D": 0.18, "highest_filled_level_eV": -6.2, "orbital_gap_eV": 4.99, "zero_point_energy_kJ_per_mol": 694.8, "entropy_at_298_K_J_per_mol_K": 549, "strongest_harmonic_infrared_bands_[cm⁻¹,km/mol]": [[310, 76], [792, 418], [1041, 183], [1218, 401], [3117, 72]], "atoms_Å": "Y 0.000 0.000 0.000; C 1.715 1.760 0.969; C 0.991 1.284 2.084; C -0.337 1.748 1.975; C -0.442 2.487 0.782; C 0.830 2.496 0.161; H 2.756 1.571 0.758; H 1.394 0.702 2.901; H -1.133 1.564 2.680; H -1.330 2.986 0.420; H 1.083 2.992 -0.765; C -1.254 -2.301 0.257; C -1.639 -1.811 -1.003; C -2.431 -0.660 -0.798; C -2.552 -0.453 0.592; C -1.816 -1.459 1.246; H -0.643 -3.175 0.435; H -1.360 -2.230 -1.958; H -2.899 -0.066 -1.571; H -3.109 0.339 1.069; H -1.724 -1.585 2.315; C 2.407 -2.732 -1.968; C 2.448 -1.213 -2.024; C 3.802 -0.675 -1.592; O 1.441 -0.675 -1.235; H 2.591 -3.072 -0.945; H 1.425 -3.096 -2.276; H 3.162 -3.176 -2.620; H 2.278 -0.908 -3.068; H 4.011 -0.973 -0.561; H 3.810 0.415 -1.641; H 4.604 -1.055 -2.229"}}, {"species": "YCp2", "name": "bis(cyclopentadienyl)yttrium", "formula": "C10H10Y", "spin": "doublet", "⟨S²⟩_in_ωB97M-V": 0.751, "starts_relaxed": {"by the learned potential": 32, "by DFT, until clearly higher": 3}, "in_PBE0-D3(BJ)": {"bonds_to_the_centre": [{"ligand": "Cp", "count": 2, "binds": "by 5 of its 5 possible donor atoms", "distances_Å": {"Y–C": [2.611, 2.612, 2.614, 2.622, 2.627]}, "sum_of_those_bonds'_orders": 1.11, "ligand's_intrinsic_charge_e": -0.4}], "angles_degrees": {"Cp–Y–Cp": [136]}, "centre's_charge_e": {"intrinsic": 0.79, "Bader": 1.38}, "centre's_intrinsic_spin_population": 0.97, "dipole_moment_D": 0.14, "highest_filled_level_eV": -3.43, "orbital_gap_eV": 1.95, "zero_point_energy_kJ_per_mol": 439.0, "entropy_at_298_K_J_per_mol_K": 425, "strongest_harmonic_infrared_bands_[cm⁻¹,km/mol]": [[788, 168], [795, 180], [851, 52], [1038, 49], [3229, 101]], "atoms_Å": "Y 0.000 0.000 0.000; C 0.299 0.209 -2.585; C 0.656 -1.117 -2.268; C 1.850 -1.074 -1.516; C 2.226 0.276 -1.367; C 1.263 1.071 -2.023; H -0.562 0.514 -3.163; H 0.127 -2.008 -2.573; H 2.388 -1.929 -1.133; H 3.102 0.641 -0.851; H 1.276 2.148 -2.100; C -2.515 0.608 -0.362; C -2.476 -0.087 0.864; C -1.775 0.711 1.792; C -1.385 1.902 1.142; C -1.846 1.837 -0.189; H -2.990 0.266 -1.269; H -2.919 -1.052 1.060; H -1.582 0.462 2.825; H -0.852 2.728 1.589; H -1.716 2.599 -0.943"}}, {"species": "OiPr", "name": "isopropoxyl radical", "formula": "C3H7O", "smiles": "CC(C)[O]", "spin": "doublet", "⟨S²⟩_in_ωB97M-V": 0.754}], "notes_on_the_results": {"doubts": ["The DFT code warned of YCp2 in CCSD(T) (large singles), so that method's value is less sure."]}, "run_times": ["search over shapes, conformers and spins, with the learned potential OrbMol-v2, 3 runs (11 to 32 atoms): 14 to 219 s each on 4 vCPUs (AMD EPYC).", "PBE0-D3(BJ) relaxations and vibrations, in the DFT code (32 atoms): 559 s on 16 vCPUs (AMD EPYC).", "single points in four functionals, with PBE0's charges and bond orders, in the DFT code (32 atoms): 257 s on 16 vCPUs (AMD EPYC).", "PBE0-D3(BJ) relaxations and vibrations, in the DFT code (21 atoms): 814 s on 8 vCPUs (AMD EPYC).", "single points in four functionals, with PBE0's charges and bond orders, in the DFT code (21 atoms): 491 s on 8 vCPUs (AMD EPYC).", "PBE0-D3(BJ) relaxations and vibrations, in the DFT code (11 atoms): 35 s on 4 vCPUs (AMD EPYC).", "single points in four functionals, with PBE0's charges and bond orders, in the DFT code (11 atoms): 49 s on 4 vCPUs (AMD EPYC).", "PBE0 single points without and with spin–orbit coupling, in the DFT code (32 atoms): 40 s on 16 vCPUs (AMD EPYC).", "CCSD(T) in a triple-zeta basis, and MP2 in a quadruple-zeta one, in the DFT code, 2 runs (21 to 32 atoms): 117 to 146 s each on one H200.", "PBE0 single points without and with spin–orbit coupling, in the DFT code (21 atoms): 301 s on 8 vCPUs (AMD EPYC).", "PBE0 single points without and with spin–orbit coupling, in the DFT code (11 atoms): 33 s on 4 vCPUs (AMD EPYC).", "CCSD(T) in a triple-zeta basis, and MP2 in a quadruple-zeta one, in the DFT code (11 atoms): 95 s on 8 vCPUs (AMD EPYC).", "PBE0-D3(BJ) single points of the two unrelaxed fragments, in the DFT code (21 atoms): 33 s on 8 vCPUs (AMD EPYC)."]}